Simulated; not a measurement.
{"material": "A free film of monoclinic (P2₁/c) Hf0.5Zr0.5O2 with (-101) faces, 8 layers of cations thick, at its crystal's own lattice, with 1 × (H2O taken up) on each face of the cell", "series": ["A free film of monoclinic (P2₁/c) Hf0.5Zr0.5O2 with (-101) faces, 8 layers of cations thick, at its crystal's own lattice, with both faces ended alike. What changes is the ending.", "A free film of a compound in the phase monoclinic (P2₁/c) with (-101) faces, 8 layers of cations thick, at its crystal's own lattice, with 1 × (H2O taken up) on each face of the cell. What changes is the compound.", "A free film of Hf0.5Zr0.5O2 with faces that come from the fluorite cube's {110}, 8 layers of cations thick, at its crystal's own lattice, with 1 × (H2O taken up) on each face of the cell. What changes is the phase and its face.", "A free film of monoclinic (P2₁/c) Hf0.5Zr0.5O2 with (-101) faces, 8 layers of cations thick, at its crystal's own lattice, with n × (H2O taken up) on each face of the cell. What changes is the number n."], "method": "Plane-wave PAW DFT in VASP 6.6.1, with static nuclei and a 600 eV cutoff, on a neutral periodic film of Zr8Hf8O34H4 with 14 Å of vacuum and a dipole correction. It was cut from the crystal's r²SCAN+rVV10 structure (indexed on a cell of 5.107, 5.209 and 5.268 Å at 90.0°, 99.2° and 90.0°), with a face of 5.209 × 6.726 Å at 90.0°. Hf and Zr fill alternate planes, which cross the film. Energies are on a 2×1 k-mesh that is shifted off Γ. Levels are on a 2×2 one with Γ, which can miss a band's edge, and so are HSE06's energies, as differences from r²SCAN+rVV10's. One-shot HSE06 is HSE06's energy and levels on r²SCAN+rVV10's orbitals, without self-consistency. There is no vibrational energy, substrate or electrode. The learned potential PET-MAD, with an electrostatic term of ours, relaxed 620 arrangements of a face on 2 cuts of the crystal, with the inside held, and then 64 whole films. With its steps, r²SCAN+rVV10 relaxed 5 structures, and this is the lowest that keeps the phase. The others ended +0.02, +0.04, +0.06 and +0.10 eV from it. No larger cell was searched, and no other phase unless the film fell into it. Every atom was free, with no symmetry. The other functionals' values are single points on that structure and on its crystal's. By our own marks, a film keeps its phase if at most a twentieth of its middle layers' bonds break, as few are new, and as vectors they lie within 0.42 Å of the crystal's on average. A bond that moves by over 1.2 Å counts as broken.", "known_errors": ["r²SCAN+rVV10's adsorption energies of water, with no vibrations, against 10 heats measured on oxides' powders: 39% off on average (our mark is 25%), and 10 are too large in size; the changes between them are 59% off (mark 50%), and 26 of 33 go the right way. This missed our marks.", "r²SCAN+rVV10's adsorption energies of water and ammonia, with no vibrations, against 6 from thermal desorption off single faces of TiO2 and MgO: 24% off on average (our mark is 25%), and 5 are too large in size; the changes between them are 40% off (mark 50%), and 6 of 6 go the right way. This met our marks.", "r²SCAN+rVV10's surface energies with water, against 7 measured on powders: 62% off on average (our mark is 25%), and 0 are too large in size; the changes between them are 92% off (mark 50%), and 13 of 17 go the right way. This missed our marks.", "The crystals' ionisation energies in HSE06, one-shot or self-consistent, against 9 from photoemission on oxides and GaN: 7% off on average (our mark is 10%), and 3 are too large in size; the changes between them are 71% off (mark 50%), and 24 of 27 go the right way. This missed our marks.", "A search with twice the effort, from another seed, found a lower form, by over 0.02 J/m², in 3 of 34 films with an ending or moved ions that keep their phase. The largest gain was 0.09 J/m², or 8% of their mean surface energy.", "The records give the forms so found, but a film with no such start may have missed as much.", "With hydrogen on the faces, the levels depend on which of several nearly tied arrangements is lowest. In 33 of our first 94 watered films with several forms, those within 0.1 eV of each other differed by over 0.5 eV in the vacuum's step, and by up to 1.9 eV, or 30% of an ionisation energy.", "In PBEsol, Quantum ESPRESSO's energies for each area differ from VASP's by 1.1% on average, in 82 of our bare films.", "On average over the 306 of our bare Hf0.5Zr0.5O2 films that had both, one-shot HSE06 differs from self-consistent HSE06 by 0.2% in the energy for each area, +0.05 eV (+0.6%) in the ionisation energy and +0.13 eV (+2.4%) in the gap."], "thickness_at_the_crystal's_density_nm": 1.58, "r²SCAN+rVV10_phase": "Of the 78 bonds that its middle has as cut, it has broken 0, and it has made 0 new. As vectors they lie 0.07 Å from the crystal's. The coordination there is 6.7. So it keeps its phase.", "energies": {"about": "The film's energy over that of its crystal and the gases, for the area of its two faces, so it's their mean. The cell takes up 2 H2O, as free molecules at 0 K.", "surface_energy_J_per_m2": {"r²SCAN+rVV10": 0.899, "r²SCAN": 0.697, "PBEsol": 0.66, "LDA": 0.768, "one-shot HSE06": 0.604, "spread_as_percent_of_the_main_value": 33}, "the_compound's_usual_phase": "monoclinic (P2₁/c)", "the_film's_energy_over_that_phase's_crystal_and_the_gases_meV_per_cation": {"r²SCAN+rVV10": 245.7, "r²SCAN": 190.6, "PBEsol": 180.3, "LDA": 210.0, "one-shot HSE06": 165.1}, "coverage": "2.85 × (H2O taken up) per nm²", "energy_of_the_change_from_the_bare_film_eV": {"for": "each (H2O taken up)", "r²SCAN+rVV10": -1.81, "r²SCAN": -1.816, "PBEsol": -1.625, "LDA": -1.771, "one-shot HSE06": -1.772, "methods_agree_on_the_sign": "yes"}}, "r²SCAN+rVV10_stress": {"about": "The film's stress beyond its crystal's, as the mean of its two faces. It's positive where a face would shrink, and x is along the cell's first axis.", "surface_stress_N_per_m": {"xx": 0.54, "yy": 2.12, "xy": 0.01}}, "levels_eV": {"the_top's_vacuum_over_the_bottom's": {"r²SCAN+rVV10": -0.01, "r²SCAN": -0.01, "PBEsol": 0.0, "LDA": 0.0}, "about_the_edges": "Against the vacuum beside each face. The film's own edges are its last filled and first empty levels, wherever in the film they lie. The crystal's edges are those of the bulk, placed by the mean potential at the middle layers' cations, so they leave out surface states and confinement.", "the_film's_own_edges": {"r²SCAN+rVV10": {"top": {"ionisation_energy": 6.95, "electron_affinity": 2.62}, "bottom": {"ionisation_energy": 6.96, "electron_affinity": 2.62}, "gap": 4.34}, "one-shot HSE06": {"top": {"ionisation_energy": 7.71, "electron_affinity": 2.16}, "bottom": {"ionisation_energy": 7.71, "electron_affinity": 2.16}, "gap": 5.55}}, "the_crystal's_edges": {"r²SCAN+rVV10": {"top": {"ionisation_energy": 6.98, "electron_affinity": 2.72}, "bottom": {"ionisation_energy": 6.98, "electron_affinity": 2.72}, "gap": 4.27}, "one-shot HSE06": {"top": {"ionisation_energy": 7.72, "electron_affinity": 2.27}, "bottom": {"ionisation_energy": 7.72, "electron_affinity": 2.27}, "gap": 5.45}}, "change_in_the_crystal's_ionisation_energy_from_the_bare_film_as_the_faces'_mean": {"r²SCAN+rVV10": 0.28, "one-shot HSE06": 0.28, "methods_agree_on_the_sign": "yes"}}, "r²SCAN+rVV10_structure": {"about": "Coordinations are Hoppe's effective ones, with their weighted bond lengths. An anion's charge is Bader's, with its hydrogens'. A face's anions are those down to 1.2 Å under its outer layer of cations.", "space_group_within_0.05_A": "P2_1", "its_cut_leaves_two_like_faces": true, "the_crystal": {"coordination": 6.7, "bond_A": 2.134, "bader_charge_e": 2.66, "anions": ["4 O on 3 cations at 2.09 Å, -1.31 e", "4 O on 4 cations at 2.20 Å, -1.36 e"]}, "layers_of_cations_from_the_top": {"coordination": [5.7, 6.7, 6.7, 6.8, 6.7, 6.7, 6.7, 5.7], "bond_A": [2.092, 2.134, 2.135, 2.134, 2.134, 2.135, 2.134, 2.092], "bader_charge_e": [2.64, 2.66, 2.66, 2.66, 2.66, 2.66, 2.66, 2.64]}, "spacings_between_them_A": [1.861, 2.051, 1.981, 1.977, 1.981, 2.052, 1.86], "their_changes_from_the_crystal's_percent": [-5.6, 3.7, 0.5, -0.1, 0.5, 3.7, -5.6], "each_face's_anions_and_any_foreign_ones_inside": {"top": ["4 O on 3 cations at 2.10 Å, -1.31 e", "1 OH on 1 cation at 1.98 Å, -0.64 e", "1 OH on 2 cations at 2.20 Å, -0.68 e"], "bottom": ["4 O on 3 cations at 2.10 Å, -1.31 e", "1 OH on 1 cation at 1.98 Å, -0.64 e", "1 OH on 2 cations at 2.20 Å, -0.68 e"]}, "cell_A": [[5.209, 0.0, 0.0], [0.0, 6.726, 0.0], [0.0, 0.0, 33.0]], "fractional_positions": {"H": "0.8458 0.2609 0.7883; 0.8069 0.7718 0.7670; 0.3051 0.7474 0.2332; 0.3450 0.2586 0.2117", "O": "0.9167 0.1395 0.7779; 0.9101 0.7867 0.7431; 0.7666 0.3866 0.7121; 0.2440 0.3348 0.7064; 0.1991 0.8855 0.6894; 0.6812 0.0576 0.6779; 0.7522 0.6465 0.6548; 0.2660 0.5758 0.6451; 0.3210 0.1547 0.6260; 0.8271 0.3222 0.6173; 0.7571 0.9059 0.5936; 0.2419 0.8375 0.5863; 0.1625 0.4143 0.5627; 0.6609 0.5831 0.5571; 0.7416 0.1637 0.5342; 0.2567 0.0931 0.5267; 0.3289 0.6789 0.5030; 0.8289 0.8396 0.4970; 0.7566 0.4255 0.4733; 0.2417 0.3547 0.4658; 0.1609 0.9354 0.4429; 0.6629 0.1044 0.4372; 0.7419 0.6814 0.4137; 0.2571 0.6127 0.4064; 0.3269 0.1966 0.3828; 0.8208 0.3643 0.3739; 0.7660 0.9432 0.3549; 0.2524 0.8723 0.3452; 0.1811 0.4613 0.3220; 0.6995 0.6337 0.3105; 0.7440 0.1842 0.2935; 0.2667 0.1324 0.2879; 0.4089 0.7324 0.2570; 0.4160 0.3800 0.2221", "Zr": "0.9715 0.1080 0.7188; 0.4584 0.8704 0.6429; 0.9572 0.6097 0.5972; 0.4572 0.3876 0.5216; 0.9572 0.1307 0.4784; 0.4572 0.9090 0.4028; 0.9584 0.6487 0.3571; 0.4714 0.4109 0.2811", "Hf": "0.0327 0.5944 0.6982; 0.5406 0.3476 0.6613; 0.0393 0.1286 0.5827; 0.5391 0.8713 0.5383; 0.0392 0.6472 0.4617; 0.5394 0.3902 0.4173; 0.0406 0.1715 0.3387; 0.5327 0.9246 0.3018"}}, "notes_on_the_results": {"doubts": ["The bare film that its change counts from lies on another cut of the crystal, so that change includes rearranging the film from one cut to the other."]}, "run_times": ["a crystal's r²SCAN+rVV10 relaxation in VASP, with steps from PET-MAD (12 atoms): 255 s on 16 vCPUs (AMD EPYC).", "a search of the faces with the learned potential PET-MAD, 6 runs (48 to 54 atoms): 167 to 491 s each on 16 vCPUs (AMD EPYC, Intel Xeon).", "a film's r²SCAN+rVV10 relaxation in VASP, with steps from PET-MAD, 11 runs (48 to 54 atoms): 390 to 1,293 s each on 16 vCPUs (AMD EPYC, Intel Xeon).", "relaxations with the learned potential PET-MAD, 2 runs (48 to 54 atoms): 29 to 52 s each on 8 vCPUs (AMD EPYC).", "a film's single points in VASP, in r²SCAN+rVV10, r²SCAN, PBEsol and the LDA, with Bader's charges by critic2, 2 runs (48 to 54 atoms): 437 to 973 s each on 16 vCPUs (AMD EPYC, Intel Xeon).", "a film's one-shot HSE06 single point in VASP, after one in r²SCAN+rVV10, 2 runs (48 to 54 atoms): 672 to 1,034 s each on 16 vCPUs (AMD EPYC).", "a crystal's single points in VASP, in r²SCAN+rVV10, r²SCAN, PBEsol and the LDA, with Bader's charges by critic2 (12 atoms): 119 s on 8 vCPUs (Intel Xeon).", "a crystal's one-shot HSE06 single point in VASP, after one in r²SCAN+rVV10, 2 runs (12 atoms): 100 to 210 s each on 8 vCPUs (AMD EPYC, Intel Xeon).", "a crystal's single points in VASP, in r²SCAN+rVV10, r²SCAN, PBEsol and the LDA, with Bader's charges by critic2 (12 atoms): 322 s on 16 vCPUs (AMD EPYC).", "a film's HSE06 single point in VASP, after one in r²SCAN+rVV10 (48 atoms): 4,838 s on 32 vCPUs (Intel Xeon).", "a crystal's HSE06 single point in VASP, after one in r²SCAN+rVV10 (12 atoms): 904 s on 16 vCPUs (AMD EPYC).", "a molecule's r²SCAN+rVV10 relaxation in VASP, and its single points in the other functionals (3 atoms): 457 s on 16 vCPUs (AMD EPYC)."]}